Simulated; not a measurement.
{"formula": "TiW3N4", "space_group": "Pm-3m", "property": "orbital make-up of the electronic states", "method": {"name": "r²SCAN, with Löwdin's projections of the states", "program": "our DFT code", "known_error": "In our tests on 61 crystals, our DFT code and VASP agreed within 0.05 eV on a centre and 1 point on a share nine times in ten, but another choice of orbitals often changes a share by 10 to 60% of itself, and typically moves a centre by 0.1 eV, or by 0.3 for an early metal's d and 0.7 for a metal's p."}, "notes": ["Our DFT code projects the states on free atoms' orbitals, made orthogonal by Löwdin's method, and our own script averages over energy, so counts and shares are approximate.", "A shell's centre is the mean energy of the middle 80% of its filled states, over all its element's atoms, and its marks are the means around their 10% and 90% points. Its count includes its share of the bonds, so a formally empty shell has one too.", "What a shell has below the lowest energy that is counted, as in the 2s bands of N, O and F, is left out, so its count can be short.", "Energies are from the Fermi level, and states are counted down to −12 eV. A shell may have gaps between its marks, so its centre is a mean and needn't be a level. Weight in a distant band can pull a mark far out, and the centre too.", "Densities of states are of both spins, and are converged to about 5%, except beside narrow peaks and in dips. Those at the Fermi level are averaged over about 0.1 eV, so beside a steep edge they take in its tail.", "The rest of the states lies in shells that aren't named, such as most elements' outer s, or in no orbital, as between the atoms. Most metals' empty p shells aren't projected on, so their neighbours' counts and shares take in part of that weight.", "These states are calculated without spin–orbit coupling, which would split W 5d."], "structure": {"cell": {"a": 4.305}, "sites": [["Ti", "1a", 0, 0, 0], ["W", "3c", 0, 0.5, 0.5], ["N", "1b", 0.5, 0.5, 0.5], ["N", "3d", 0.5, 0, 0]], "relaxed_in": "r²SCAN", "starting_structure": "an ordered model of a disordered alloy, made by putting other elements into a structure from the Materials Project or the Crystallography Open Database and relaxing it with the learned potential PET-OMat"}, "values": {"filled_shells": {"Ti 3d": {"electrons_per_atom": 2.6, "centre_eV": -3.97, "lower_mark_eV": -7.8, "upper_mark_eV": -0.4}, "W 5d": {"electrons_per_atom": 4.3, "centre_eV": -4.62, "lower_mark_eV": -8.7, "upper_mark_eV": -0.4}, "N 2p": {"electrons_per_atom": 4.2, "centre_eV": -7.07, "lower_mark_eV": -9.2, "upper_mark_eV": -3.4}}, "states_at_the_fermi_level_per_eV_per_atom": 0.58, "mean_states_per_eV_per_atom_in_ranges_from_the_fermi_level": {"−1.5 to 0 eV": 0.45, "−0.3 to 0 eV": 0.63, "0 to 0.3 eV": 0.49, "0 to 1.5 eV": 0.86}, "shares_at_the_fermi_level_percent": {"W 5d": 68, "N 2p": 14, "Ti 3d": 14, "the rest": 4}, "states_at_the_fermi_level_per_eV_per_atom_of_its_element": {"Ti 3d": 0.63, "W 5d": 1.05, "N 2p": 0.17}}, "ground_state": {"method": "r²SCAN", "program": "our DFT code", "energy_above_hull_meV_per_atom": 534, "magnetic_order": "none"}, "notes_on_the_results": {"notes": ["Within 1.5 eV of the Fermi level the density of states, per eV and atom and averaged over about 0.1 eV, is highest (1.29) at +1.35 eV. Within 1.5 eV of the Fermi level it is lowest (0.34) at the lower end of that range."]}, "run_times": {"this_property": ["Our DFT code, r²SCAN single point with density of states (8 atoms, 8×8×8 k-mesh, 15×15×15 k-mesh for the density of states): 12 s on 4 vCPUs (AMD EPYC)."]}}